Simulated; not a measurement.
{"formula": "Fe3RhPd4", "space_group": "Pmma", "property": "magnetocrystalline anisotropy and orbital moments", "method": {"name": "r²SCAN with spin–orbit coupling, in the projected form, by second variation, summed by tetrahedra, without the spins' canting", "program": "dft", "known_error": "On 20 ferromagnetic metals in our tests, given their measured structures and orders, it had the measured easy direction for 16 and the anisotropy constant within a factor of two for 10, but another order can reverse its sign. r²SCAN has no unique form for spins that can tilt. On 60 random magnets with small cells, in the DFT code but with smearing, older PAW data and coarser k-meshes, the spin–orbit part in its multicollinear form, which we trust less, differed from the projected form's by a median of 21%, and had the other sign for 6."}, "notes": ["The anisotropy field is 2K/M, the magnetic hardness is √(K/μ₀M²), and the bound on the energy product is for a coercivity as large as that field.", "The anisotropy is for 0 K, and includes the dipolar energy. We haven't tested the orbital moments against measurements.", "An element's sites are numbered as they come in the structure.", "The remaining notes are on the crystal's structure and ground state.", "r²SCAN puts the magnetic metals Cr, Fe and Co too low in energy beside many of their compounds, so one that has been made can seem unstable, most of all where that element is among its competing phases.", "r²SCAN can give a metal moments that are too large, or that the real one lacks, and can choose the wrong order."], "caution": "The crystal's structure or ground state is in some doubt; see the notes after the results.", "values": {"anisotropy_constant_MJ_per_m3": 0.51, "anisotropy_energy_meV_per_magnetic_atom": 0.12, "easy_axis": "c", "hard_axis": "b", "direction_is_clear_of_the_k_point_error": true, "anisotropy_field_T": 1.0, "magnetic_hardness_parameter": 0.64, "bound_on_the_energy_product_kJ_per_m3": 305, "spin_magnetisation_T": 1.24, "orbital_moments_μB": {"spins along c": {"Fe1": 0.059, "Fe2": 0.061, "Fe3": 0.064, "Rh": 0.069, "Pd1": 0.035, "Pd2": 0.029}, "spins along a": {"Fe1": 0.059, "Fe2": 0.062, "Fe3": 0.066, "Rh": 0.074, "Pd1": 0.029, "Pd2": 0.036}}}, "structure": {"cell": {"a": 8.806, "b": 5.384, "c": 4.696}, "sites": [["Fe", "2a", 0, 0, 0], ["Fe", "2e", 0.25, 0, 0.328], ["Fe", "2f", 0.25, 0.5, 0.3192], ["Rh", "2b", 0, 0.5, 0], ["Pd", "4h", 0, 0.2481, 0.5], ["Pd", "4k", 0.25, 0.2495, 0.8353]], "relaxed_in": "r²SCAN", "starting_structure": "a calculated one from the Alexandria database"}, "ground_state": {"method": "r²SCAN", "program": "dft", "energy_above_hull_meV_per_atom": 84, "magnetic_order": "ferromagnetic"}, "notes_on_the_results": {"notes": ["Spin–orbit coupling is added to the collinear state by second variation. In r²SCAN the spin moments within atomic spheres are Fe1 3.29, Fe2 3.32, Fe3 3.36, Rh 0.89, Pd1 0.36, Pd2 0.38 μB. The magnetic atoms are taken to be those of Fe1, Fe2 and Fe3.", "The easiest direction is c. Spins along a cost 0.117 meV per magnetic atom more, and along b, the hardest, 0.228. The barrier between the first two is K = 0.51 MJ/m³, to within about 0.04 from the k-points and how they are summed.", "In meV per magnetic atom, the energy along a less that along c is made of +0.115 from spin–orbit coupling in second variation with smearing, +0.018 from removing the smearing and −0.016 from the dipolar fields between the atoms (without a sample's shape). Half the change in each element's spin–orbit energy is Fe −0.005, Rh +0.083, Pd +0.032. That splits what two elements cause together equally between them, and would add up to the first part if second order were exact.", "Orbital moments are means over a site's atoms, projected on orthogonalised (Löwdin) atomic orbitals, in second variation, and positive where parallel to the atom's spin.", "The dipolar part is summed over the spin density of the run without spin–orbit coupling. It leaves out each atom's field on itself, taking an atom to be all the points that lie nearest to it.", "In its projected form, r²SCAN sees the spin density only along the direction that is being tested, so a tilt of the spins away from that direction has no exchange field. Symmetry lets the spins cant when they lie along some of these directions. The projected form leaves out the energy of that canting, which can exceed the whole anisotropy, and reverse its sign.", "The finest k-mesh has 5,184 points. The directions' energies are summed on it by tetrahedra, which have no smearing but converge more slowly with the k-mesh. The density, the spin and orbital moments and the elements' shares have a Gaussian smearing of 0.1 eV. The PAW data and the cutoff, of 561 eV, are the defaults of the DFT code.", "The remaining notes are on the crystal's structure and ground state.", "The ground state leaves out spin–orbit coupling, which is strong on Rh, and can change or remove the moments, and with them the order and any gap."]}, "run_times": {"this_property": ["r²SCAN single point (16 atoms, 192 k-points, spin-polarised): 37 s on 8 vCPUs (Intel Xeon).", "NumPy and SciPy, dipolar sum over the spin density: 6 s on 8 vCPUs (Intel Xeon).", "r²SCAN single point with force-theorem magnetic anisotropy, continued from the converged state, 2 runs (16 atoms, 192 k-points, spin-polarised): 8.6 min (1,536-point k-mesh for the non-self-consistent bands) and 16 min (5,184-point k-mesh for the non-self-consistent bands) on 8 vCPUs (Intel Xeon).", "Together these used 3.3 vCPU-hours."]}}